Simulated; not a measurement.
{"formula": "Ag2BeSnSe4", "space_group": "I-42m", "property": "orbital make-up of the electronic states", "method": {"name": "r²SCAN+rVV10, with Löwdin's projections of the states", "program": "our DFT code", "known_error": "In our tests on 61 crystals, our DFT code and VASP agreed within 0.05 eV on a centre and 1 point on a share nine times in ten, but another choice of orbitals often changes a share by 10 to 60% of itself, and typically moves a centre by 0.1 eV, or by 0.3 for an early metal's d and 0.7 for a metal's p."}, "notes": ["Our DFT code projects the states on free atoms' orbitals, made orthogonal by Löwdin's method, and our own script averages over energy, so counts and shares are approximate.", "A shell's centre is the mean energy of the middle 80% of its filled states, over all its element's atoms, and its marks are the means around their 10% and 90% points. Its count includes its share of the bonds, so a formally empty shell has one too.", "Energies are from the valence-band top, and states are counted down to −12 eV, or −17 for Sn 5s, Sn 5p and Se 4p. A shell may have gaps between its marks, so its centre is a mean and needn't be a level. Weight in a distant band can pull a mark far out, and the centre too.", "The shares of the highest filled and the lowest empty state are means over any states that are degenerate with them. Those within 0.3 eV can differ, since a flatter band nearby can outweigh that state.", "The rest of the states lies in shells that aren't named, such as most elements' outer s, or in no orbital, as between the atoms. At the lowest empty state it is so large that the named shells are a poor description. Most metals' empty p shells aren't projected on, so their neighbours' counts and shares take in part of that weight.", "These states are calculated without spin–orbit coupling, which would split Se 4p and Sn 5p, and could mix or swap the make-up of the band edges.", "The remaining notes are on the crystal's structure and ground state.", "The ground state's two gaps alone don't show whether spin–orbit coupling has inverted the bands.", "r²SCAN+rVV10 puts Cu's and Ag's filled d levels too high, so such a compound's gap is typically 0.6 to 1.1 eV too narrow, and can close."], "structure": {"cell": {"a": 5.52, "c": 12.643}, "sites": [["Ag", "4d", 0, 0.5, 0.25], ["Be", "2a", 0, 0, 0], ["Sn", "2b", 0, 0, 0.5], ["Se", "8i", 0.2254, 0.2254, 0.1116]], "relaxed_in": "r²SCAN+rVV10", "starting_structure": "a calculated one, made by putting other elements into a structure from the Materials Project or the Crystallography Open Database and relaxing it with the learned potential PET-OMat"}, "values": {"filled_shells": {"Ag 4d": {"electrons_per_atom": 9.8, "centre_eV": -3.56, "lower_mark_eV": -4.6, "upper_mark_eV": -1.8}, "Sn 5s": {"electrons_per_atom": 1.3, "centre_eV": -8.43, "lower_mark_eV": -14.0, "upper_mark_eV": -5.7}, "Sn 5p": {"electrons_per_atom": 2.0, "centre_eV": null, "lower_mark_eV": null, "upper_mark_eV": -2.4}, "Se 4p": {"electrons_per_atom": 4.6, "centre_eV": -3.24, "lower_mark_eV": -5.6, "upper_mark_eV": -0.7}}, "shares_within_0.3_eV_of_the_valence_band_top_percent": {"Se 4p": 77, "Ag 4d": 20, "the rest": 2}, "shares_within_0.3_eV_of_the_conduction_band_bottom_percent": {"Se 4p": 42, "Sn 5s": 23, "Ag 4d": 4, "the rest": 30}, "shares_of_the_highest_filled_state_percent": {"Se 4p": 78, "Ag 4d": 20, "the rest": 1}, "shares_of_the_lowest_empty_state_percent": {"Se 4p": 32, "Sn 5s": 25, "Ag 4d": 2, "the rest": 41}}, "ground_state": {"method": "r²SCAN+rVV10", "program": "our DFT code", "energy_above_hull_meV_per_atom": 54, "magnetic_order": "none"}, "notes_on_the_results": {"notes": ["Part of Sn 5p lies far down, among the s bands, which pull its lower mark down to −13.4 eV, and can pull its centre too, which comes out at −5.41 eV, so neither is given as a value."]}, "run_times": {"this_property": ["Our DFT code, r²SCAN+rVV10 single point with density of states (8 atoms, 6×6×6 k-mesh, 11×11×11 k-mesh for the density of states): 24 s on 16 vCPUs (AMD EPYC)."]}}